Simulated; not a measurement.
{"formula": "Mn3CoAs4", "space_group": "P2/m", "property": "magnetocrystalline anisotropy and orbital moments", "method": {"name": "r²SCAN with spin–orbit coupling, in the projected form, by second variation, summed by tetrahedra, without the spins' canting", "program": "dft", "known_error": "On 20 ferromagnetic metals in our tests, given their measured structures and orders, it had the measured easy direction for 16 and the anisotropy constant within a factor of two for 10, but another order can reverse its sign. r²SCAN has no unique form for spins that can tilt. On 60 random magnets with small cells, in the DFT code but with smearing, older PAW data and coarser k-meshes, the spin–orbit part in its multicollinear form, which we trust less, differed from the projected form's by a median of 21%, and had the other sign for 6."}, "notes": ["The anisotropy field is 2K/M, the magnetic hardness is √(K/μ₀M²), and the bound on the energy product is for a coercivity as large as that field.", "The anisotropy is for 0 K, and includes the dipolar energy. We haven't tested the orbital moments against measurements.", "An element's sites are numbered as they come in the structure.", "The remaining notes are on the crystal's structure and ground state.", "r²SCAN puts the magnetic metals Cr, Fe and Co too low in energy beside many of their compounds, so one that has been made can seem unstable, most of all where that element is among its competing phases.", "r²SCAN can give a metal moments that are too large, or that the real one lacks, and can choose the wrong order.", "r²SCAN's large moments on Mn made several metals' volumes over 5% too large in our tests."], "structure": {"cell": {"a": 5.51, "b": 3.734, "c": 6.432, "beta": 90}, "sites": [["Mn", "1a", 0, 0, 0], ["Mn", "1d", 0.5, 0, 0], ["Mn", "1f", 0, 0.5, 0.5], ["Co", "1h", 0.5, 0.5, 0.5], ["As", "2m", 0.2722, 0, 0.3418], ["As", "2n", 0.2598, 0.5, 0.828]], "relaxed_in": "r²SCAN", "starting_structure": "a calculated one from the Open Quantum Materials Database"}, "values": {"anisotropy_constant_MJ_per_m3": 0.32, "anisotropy_energy_meV_per_magnetic_atom": 0.065, "easy_axis": "[−0.29 0 1]", "hard_axis": "[1 0 0.21]", "direction_is_clear_of_the_k_point_error": true, "anisotropy_field_T": 0.76, "magnetic_hardness_parameter": 0.6, "bound_on_the_energy_product_kJ_per_m3": 217, "spin_magnetisation_T": 1.04, "orbital_moments_μB": {"spins along [−0.29 0 1]": {"Mn2": 0.025, "Mn1": 0.021, "Mn3": 0.021, "Co": 0.052, "As1": 0.005, "As2": 0.004}, "spins along b": {"Mn2": 0.02, "Mn1": 0.024, "Mn3": 0.022, "Co": 0.056, "As1": 0.005, "As2": 0.005}}}, "ground_state": {"method": "r²SCAN", "program": "dft", "energy_above_hull_meV_per_atom": 33, "magnetic_order": "ferromagnetic"}, "notes_on_the_results": {"notes": ["Spin–orbit coupling is added to the collinear state by second variation. In r²SCAN the spin moments within atomic spheres are Mn2 3.54, Mn1 3.79, Mn3 3.75, Co 1.21, As1 −0.16, As2 −0.15 μB. The magnetic atoms are taken to be those of Mn2, Mn1, Mn3 and Co.", "The easiest direction is [−0.29 0 1]. Spins along b cost 0.065 meV per magnetic atom more, and along [1 0 0.21], the hardest, 0.078. The barrier between the first two is K = 0.317 MJ/m³, to within about 0.053 from the k-points and how they are summed.", "In meV per magnetic atom, the energy along b less that along [−0.29 0 1] is made of +0.064 from spin–orbit coupling in second variation with smearing, +0.003 from removing the smearing and −0.002 from the dipolar fields between the atoms (without a sample's shape). Half the change in each element's spin–orbit energy is Mn +0.018, Co +0.008, As +0.038. That splits what two elements cause together equally between them, and would add up to the first part if second order were exact.", "Orbital moments are means over a site's atoms, projected on orthogonalised (Löwdin) atomic orbitals, in second variation, and positive where parallel to the atom's spin.", "The dipolar part is summed over the spin density of the run without spin–orbit coupling. It leaves out each atom's field on itself, taking an atom to be all the points that lie nearest to it.", "In its projected form, r²SCAN sees the spin density only along the direction that is being tested, so a tilt of the spins away from that direction has no exchange field. Symmetry lets the spins cant when they lie along some of these directions. The projected form leaves out the energy of that canting, which can exceed the whole anisotropy, and reverse its sign.", "The finest k-mesh has 8,100 points. The directions' energies are summed on it by tetrahedra, which have no smearing but converge more slowly with the k-mesh. The density, the spin and orbital moments and the elements' shares have a Gaussian smearing of 0.1 eV. The PAW data and the cutoff, of 561 eV, are the defaults of the DFT code.", "The remaining notes are on the crystal's structure and ground state.", "The crystal's relaxation began in space group Pm with 8 atoms in the primitive cell, and ended within 0.03 Å of the higher symmetry of space group P2/m."]}, "run_times": {"this_property": ["r²SCAN single point (8 atoms, 300 k-points, spin-polarised): 31 s on 8 vCPUs (Intel Xeon).", "NumPy and SciPy, dipolar sum over the spin density: 2 s on 8 vCPUs (Intel Xeon).", "r²SCAN single point with force-theorem magnetic anisotropy, continued from the converged state, 2 runs (8 atoms, 300 k-points, spin-polarised): 3.9 min (2,400-point k-mesh for the non-self-consistent bands) and 13 min (8,100-point k-mesh for the non-self-consistent bands) on 8 vCPUs (Intel Xeon).", "Together these used 2.3 vCPU-hours."]}}